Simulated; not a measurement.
{"formula": "LaZn2AlGe", "space_group": "P4/nmm", "property": "surface energy and work function", "of": {"face": "(0 0 1)", "terminations": ["Zn, with 2 Al at 1.42 Å beneath it as cut", "La, with Ge at 1.20 Å beneath it as cut"]}, "method": {"name": "r²SCAN on a slab", "program": "dft", "known_error": "In our r²SCAN tests, work functions were 0.2 eV too low on average and up to 0.7 (37 faces of 16 crystals), and five elements' mean surface energies within 21% of measurement; compounds' are untested."}, "notes": ["The surface stress is rough: in our test on one face of a metal, it went from 0.8 to 1.9 N/m with the mesh and the thickness.", "The cut breaks 21.9 La–Al (3.45 Å), 21.9 La–Zn (3.28 Å) and 5.5 Zn–Ge (2.48 Å) bonds per nm², for the two new faces together.", "The slab's two sides differ, so its energy and stress are their means, and any pair of numbers is in the order of the terminations.", "The slab is bare and stoichiometric. A learned potential (PET-OMat) chose its cut and starting positions, from which r²SCAN relaxed it, with its middle held. A reconstruction may have been missed, and no other thickness was tried."], "values": {"mean_surface_energy_J_per_m2": 1.36, "work_function_eV": [4.03, 2.77], "mean_tensile_surface_stress_averaged_over_directions_N_per_m": 0.8, "outer_atoms_move_out_from_slab_middle_A": [{"Zn": -0.12}, {"La": -0.26}]}, "structure": {"origin_choice": 2, "cell": {"a": 4.278, "c": 10.698}, "sites": [["La", "2c", 0.25, 0.25, 0.2474], ["Zn", "2a", 0.75, 0.25, 0], ["Zn", "2c", 0.25, 0.25, 0.6331], ["Al", "2b", 0.75, 0.25, 0.5], ["Ge", "2c", 0.25, 0.25, 0.8649]], "relaxed_in": "r²SCAN", "starting_structure": "a guess, made by putting other elements into another crystal's structure, and relaxing or resizing it with learned potentials", "slab": {"atoms": 10, "thickness_A": 10.7, "surface_cell": {"a": 4.28, "b": 4.28, "gamma": 90.0}}}, "ground_state": {"method": "r²SCAN", "program": "dft", "energy_above_hull_meV_per_atom": 0, "magnetic_order": "none"}, "notes_on_the_results": {"notes": ["Another cut of this face gives 1.3 J/m², as the mean of its two sides.", "Another cut of this face gives 1.26 J/m², as the mean of its two sides.", "Another cut of this face gives 1.24 J/m²."]}, "run_times": {"this_property": ["The learned potential PET-OMat, first guess at the structure, which DFT may not use (10 atoms): 11 s on 4 vCPUs (Intel Xeon).", "The learned potential PET-OMat, screening and relaxations of candidate slabs, 3 runs (at most 112 atoms): from 27 s (1 face) to 3.8 min (13 faces) on 16 vCPUs (Intel Xeon), summing to 4.7 min.", "r²SCAN relaxation in a fixed cell, 6 runs (cell with vacuum): from 10 s (10 atoms, 81 k-points, 4 steps) to 46 s (20 atoms, 45 k-points, 6 steps) on 16 vCPUs, summing to 2.8 min.", "r²SCAN single point, 10 runs: from 12 s (10 atoms, 1,183 k-points) to 63 s (40 atoms, 45 k-points, cell with vacuum) on 16 vCPUs, summing to 4.5 min.", "r²SCAN single point (10 atoms, 169 k-points, cell with vacuum): 30 s on 4 vCPUs (AMD EPYC).", "Together these used 3.3 vCPU-hours.", "These runs were for 6 cuts of its faces together."]}}